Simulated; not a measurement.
{"formula": "W2MoAl", "space_group": "P4_2/mmc", "property": "plasma frequency and Fermi velocity", "method": {"name": "r²SCAN", "program": "The DFT code and BoltzTraP2 26.3.1", "known_error": "In our tests on 28 metals, its plasma frequencies missed the measured ones by 13% in the median and were mostly too high, most of all in the magnets Fe and FeSn, at 1.7 and 2.6 times the measured."}, "notes": ["BoltzTraP2 interpolated the bands from 168 irreducible k-points. The sums over the Fermi surface are at 300 K, without spin–orbit coupling. The plasma frequency is Drude's, unscreened. All electrons are taken to have one mean free path λ, which isn't calculated. Correlations that make electrons heavier are left out."], "structure": {"cell": {"a": 4.987, "c": 4.917}, "sites": [["W", "4j", 0.2495, 0, 0], ["Mo", "2f", 0.5, 0.5, 0.25], ["Al", "2c", 0, 0.5, 0]], "relaxed_in": "r²SCAN", "starting_structure": "a calculated one from the Open Quantum Materials Database"}, "values": {"plasma_frequency_eV": 4.55, "rms_fermi_velocity_1e5_m_per_s": 5.5, "resistivity_times_mean_free_path_1e-16_ohm_m2": 13.4, "lowest_plasma_frequency_eV": 4.28, "highest_plasma_frequency_eV": 5.03, "resistivity_times_mean_free_path_along_best_axis_1e-16_ohm_m2": 11.0, "resistivity_times_mean_free_path_along_worst_axis_1e-16_ohm_m2": 15.2}, "ground_state": {"method": "r²SCAN", "program": "dft", "energy_above_hull_meV_per_atom": 19, "magnetic_order": "none"}, "notes_on_the_results": {"notes": ["The plasma frequency is 4.28 eV in the ab plane and 5.03 along c, with a root mean square of 4.55. On their own k-mesh, these sums have 0.40 states per eV and atom at the Fermi level.", "The resistivity times λ is 15.2 × 10⁻¹⁶ Ω m² in the ab plane and 11.0 along c, with a harmonic mean of 13.4."]}, "run_times": {"this_property": ["r²SCAN single point with band energies, 2 runs (8 atoms, 360 k-points): 10 s (bands at 70 k-points) and 11 s (bands at 168 k-points) on 4 vCPUs (AMD EPYC).", "r²SCAN single point with band energies (8 atoms, 360 k-points, bands at 320 k-points): 9 s on 16 vCPUs (AMD EPYC).", "BoltzTraP2, band interpolation and Boltzmann transport, 2 runs (8 atoms, 5 bands): 4 s (70 irreducible k-points) and 4 s (168 irreducible k-points) on 4 vCPUs (AMD EPYC).", "Together these used 4.3 vCPU-minutes."]}}